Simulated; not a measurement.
{"formula": "Ba5P4", "space_group": "Cmce", "property": "dielectric response", "method": {"name": "r²SCAN perturbation theory for the field, and r²SCAN+rVV10 finite displacements for the vibrations, at 0 K", "program": "dft", "known_error": "In our tests against measurements, in r²SCAN, electronic permittivities of main-group and closed-shell compounds were typically 4% too high (65 crystals), and static ones from 20 to 40 were 16% off (20, mostly measured at room temperature)."}, "notes": ["In our tests on crystals that have gaps under 1.5 eV and no Pb or Bi, the electronic permittivity was up to 40% off.", "The indices and the reflectance, at normal incidence, hold well below the gap and above the vibrations, and the polarisability is by Clausius and Mossotti's relation. A single permittivity is a mean over directions, and the single index and the reflectance follow from the mean electronic permittivity. The principal indices are listed lowest first, and the birefringence is their spread.", "Tensors have x along a and y in the plane of a and b, and a Born tensor is that of the atom at its site's listed position, with a row for each direction of the field. An element's sites are numbered in the structure's order.", "The listed frequencies are harmonic, at Γ and transverse, with each degenerate set given once. Stability away from Γ wasn't calculated.", "The remaining notes are on the crystal's structure and ground state.", "The gap in r²SCAN+rVV10 is typically 20 to 30% too narrow, by our tests."], "caution": "Some of these results are doubtful; see the notes after them.", "values": {"static_permittivity": 22.5, "electronic_permittivity": 8.3, "ionic_permittivity": 14.2, "refractive_index": 2.88, "principal_refractive_indices": [2.856, 2.882, 2.907], "birefringence": 0.051, "reflectance_below_the_gap": 0.235, "electronic_polarisability_Å3_per_formula_unit": 49.2, "static_permittivity_tensor": [[20.6, 0, 0], [0, 20.9, 0], [0, 0, 26.1]], "electronic_permittivity_tensor": [[8.45, 0, 0], [0, 8.16, 0], [0, 0, 8.31]], "born_charges_e": [{"site": "Ba1", "mean": 2.93, "tensor": [[3.42, 0, 0], [0, 2.75, 0.39], [0, -0.36, 2.62]]}, {"site": "Ba2", "mean": 2.36, "tensor": [[2.36, -0.08, 0.06], [-0.21, 2.33, -0.04], [0.18, -0.06, 2.39]]}, {"site": "P1", "mean": -3.64, "tensor": [[-3.86, 0, 0], [0, -3.51, -0.41], [0, 0.03, -3.55]]}, {"site": "P2", "mean": -2.55, "tensor": [[-2.58, 0, 0], [0, -2.52, 0.08], [0, 0.04, -2.55]]}], "infrared_active_frequencies_cm-1": [29, 35, 46, 62, 65, 72, 80, 89, 90, 94, 98, 120, 120, 159, 159, 160, 168, 188, 194, 210, 226], "permittivity_that_each_adds": [1.64, 0.7, 0.07, 0.71, 0.15, 0.34, 0.02, 0.88, 0.62, 0.05, 0.05, 0.84, 1.09, 2.96, 0.5, 0.18, 1.44, 1.37, 0.28, 0.32, 0.01], "other_optical_frequencies_cm-1": [46, 57, 63, 68, 70, 72, 73, 87, 89, 91, 94, 102, 104, 117, 118, 121, 155, 168, 168, 171, 176, 180, 186, 195, 201, 202, 207, 235, 365, 366], "highest_polar_longitudinal_frequency_cm-1": 250}, "structure": {"cell": {"a": 16.526, "b": 8.346, "c": 8.429}, "sites": [["Ba", "4a", 0, 0, 0], ["Ba", "16g", 0.1471, 0.1686, 0.3359], ["P", "8d", 0.1975, 0, 0], ["P", "8f", 0, 0.0977, 0.5961]], "relaxed_in": "r²SCAN+rVV10", "starting_structure": "a calculated one from the Materials Project"}, "ground_state": {"method": "r²SCAN+rVV10", "program": "dft", "energy_above_hull_meV_per_atom": 0, "magnetic_order": "none"}, "notes_on_the_results": {"notes": ["The least direct gap is only 1.31 eV in r²SCAN, whose gaps are usually too narrow, so the electronic permittivity and the figures that follow from it may be too large. In our tests r²SCAN's ε∞ was 7% above measurement in GaAs, but 29% in Cu₂O, whose band edge has d states.", "Of the 14.2 that the ions add to the mean permittivity, 2.96 comes from the vibration at 159 cm⁻¹ (kinetic energy 82% P and 18% Ba), 1.64 from that at 29 cm⁻¹ (92% Ba) and 1.44 from that at 168 cm⁻¹ (82% P and 18% Ba). The polar vibrations' mean frequency, weighted by what each adds and taken over inverse squares, is 65 cm⁻¹.", "The lowest optical vibration's kinetic energy is 92% Ba, and the highest one's 100% P.", "The structure's symmetry forbids piezoelectricity."]}, "run_times": {"this_property": ["r²SCAN+rVV10 finite-difference Γ-point phonons with their ground state (18 atoms, 48 k-points): 2.5 min on 16 vCPUs (AMD EPYC).", "r²SCAN DFPT permittivity and Born charges with their ground state (18 atoms, 48 k-points, 48-point k-mesh for the density and further k-points of its own for the field's response): 50 s on 16 vCPUs (AMD EPYC).", "Together these used 53 vCPU-minutes."]}}